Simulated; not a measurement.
{"material": "amorphous SiO₂/largely crystalline HfO₂ with an oxide layer of 75% Dy and 25% Lu", "family": "dipole layers between amorphous silica and largely crystalline hafnia", "design": {"dopant": "Dy", "codopant": "Lu", "share": 25}, "added_cations_1e14_per_cm2": {"Dy": 5.44, "Lu": 1.81}, "method": "Learned potentials made this structure. NEP89 quenched the two films, and PET-MAD relaxed them, and then, with every mass set to 25 u, melted the middle of the stack at 5000 K, held it at 3200 K for 4.5 ps, cooled it to 1400 K in 9 ps and then to 100 K, and relaxed it. r²SCAN in our DFT code at 500 eV (PAW, Γ point, dipole correction) then relaxed it for up to 12 steps, towards 0.12 eV/Å. Atoms tagged 0 stayed where the potentials put them, and those tagged 2 moved as one body. The undoped stacks' and crystalline oxides' values were calculated beforehand in our DFT code, with the same PAW files. A threshold shift is the vacuum step of a blank, which is the same stack with a layer of HfO₂, less this stack's. The learned potential is poor for open 4f shells, so it melted Y in place of Dy, and only the DFT relaxation tells the two apart. There Dy is trivalent, with its 4f electrons held in the core, so their levels are left out of the gap.", "check_against_measurements": "This method missed its check: for six elements, differences between mean shifts were 0.32 V off, where 0.25 was allowed and predicting no change gives 0.44. That supports a large change's direction, and not its size. The other quantities are unchecked. Measured with Dy alone, in other stacks: about −0.25 V from a 1 nm cap, of which an unknown share reached the interface (Van Elshocht et al., Journal of Vacuum Science and Technology B 27, 209, 2009). No measured shift was compared for Lu.", "limits": "There is no silicon channel, gate metal or fixed charge, and the layer was put at the interface by hand. The potentials have no explicit long-range electrostatics. PET-MAD's energies favour large dipoles more than r²SCAN's do, so it probably exaggerates differences between layers. The slab's free faces can set its gap. The melt's height is fixed by an assumed volume for each oxide, which the added thickness mostly repeats.", "note": "This is one small glass. Its step scatters from glass to glass by 0.6 to 1.2 V, depending on the layer, so only the mean of many is a prediction. A state's shares are as our DFT code divides it among the atoms, and another division would give other shares.", "caution": "Some of these results are doubtful; see the notes after them.", "zero_of_the_shifts": "The blank only adds HfO₂ to HfO₂, which should shift nothing, yet its vacuum step lies 0.26 ± 0.05 V from that of the stack with no layer, for an unknown cause. So the zero of these shifts is unsure by about that much, and those from the blank were mostly more negative than the measured ones.", "threshold_shift_of_all_cells_V": {"mean": -0.38, "standard_error": 0.07, "cells": 128, "mean_from_the_stack_with_no_layer": -0.116}, "r2SCAN": {"vacuum_step_hafnia_less_silica_eV": -2.104, "slab_gap_eV": 3.93, "highest_filled_state_shares": {"O": 0.95, "Si": 0.03, "Hf": 0.0, "Dy": 0.02, "Lu": 0.0}, "lowest_empty_state_shares": {"O": 0.39, "Si": 0.0, "Hf": 0.61, "Dy": 0.0, "Lu": 0.0}, "threshold_shift_V": 0.715, "largest_force_left_eV_per_angstrom": 0.092, "dopants": {"Dy": {"effective_coordination_number": 5.08, "oxygen_bond_angstrom": 2.247, "share_of_its_oxygens_on_Si": 0.46, "share_of_its_oxygens_on_Hf": 0.5}, "Lu": {"effective_coordination_number": 5.55, "oxygen_bond_angstrom": 2.202, "share_of_its_oxygens_on_Si": 0.36, "share_of_its_oxygens_on_Hf": 0.55}}, "Si_O_Si_bridges": 42, "oxygens_on_one_Si": 12, "O_O_bonds": 0}, "structure_from_the_learned_potentials": {"cell_angstrom": [10.5, 10.5, 29.0], "elements": "O O O Si O O Si Si O O O O O O Si O O Si Si O O O Si O O Si Si Si Si O O O Si Si O O O O O O O O O Si O Si O O O O O O Si Si Si O Si O Si O Si O O Si O Si Si O O O O O O O Hf O O O Hf O O O Hf O O O O Hf Hf Hf O Hf Hf Hf O Hf Hf O Hf O Hf Hf O O O Hf Hf O O O O O Hf O O O Hf O O O Hf Hf O Hf O Hf Hf O O O O O O O O O Hf O O O O O O O O O O O O Dy O Dy Dy O O O Dy Dy Lu O Dy O O Lu", "tags": "00101011101100111000011000001111010101111000110011001100011111110000110021212221121112122211212111211121221221111212221222212111111222112222121211111111111111111111", "positions_angstrom": [[1.993, 1.491, 8.878], [4.124, 2.274, 7.482], [3.096, 7.562, 11.579], [9.264, 4.665, 5.957], [8.905, 8.874, 10.032], [5.684, 2.677, 5.45], [4.591, 9.758, 9.588], [1.238, 3.404, 12.572], [8.053, 0.805, 10.244], [8.797, 4.752, 7.512], [7.533, 6.724, 10.914], [0.524, 5.652, 9.566], [2.145, 7.383, 7.942], [10.11, 0.345, 8.634], [5.194, 4.282, 10.108], [8.893, 7.592, 12.633], [3.794, 3.521, 9.596], [0.971, 0.713, 7.871], [4.201, 2.12, 5.876], [4.209, 0.537, 5.514], [8.827, 8.846, 5.967], [2.253, 2.164, 12.853], [8.721, 10.28, 9.207], [0.707, 1.694, 6.588], [6.186, 9.282, 5.946], [2.077, 8.446, 6.709], [9.853, 7.606, 6.277], [4.667, 9.713, 6.334], [3.56, 2.122, 13.787], [5.374, 7.206, 12.692], [7.531, 5.364, 13.449], [6.442, 4.426, 9.016], [0.854, 7.152, 8.906], [8.3, 6.081, 12.221], [7.365, 2.613, 7.581], [5.821, 3.567, 11.38], [4.688, 10.034, 7.923], [3.057, 9.811, 10.206], [1.977, 4.802, 12.745], [0.992, 8.185, 10.144], [4.498, 0.869, 13.491], [10.065, 7.369, 7.903], [2.804, 2.816, 5.303], [7.881, 3.848, 8.498], [5.485, 0.382, 10.369], [6.848, 0.406, 11.286], [1.689, 9.894, 7.314], [1.978, 3.761, 7.58], [0.621, 3.323, 11.061], [4.686, 5.775, 10.469], [3.549, 8.567, 6.034], [7.71, 10.076, 7.97], [0.973, 9.376, 14.056], [10.21, 4.512, 10.419], [2.926, 2.761, 8.449], [8.186, 3.61, 5.284], [1.425, 3.113, 6.194], [5.133, 8.295, 10.082], [8.106, 8.248, 11.284], [7.09, 9.358, 11.81], [4.655, 7.185, 11.231], [9.6, 5.219, 11.794], [7.051, 1.26, 12.598], [2.158, 8.788, 11.12], [9.304, 6.249, 5.54], [7.235, 2.443, 5.959], [7.643, 9.903, 6.36], [7.726, 0.898, 5.668], [8.955, 3.74, 9.727], [0.1, 3.396, 13.811], [0.268, 4.088, 5.624], [0.856, 7.983, 5.725], [8.271, 4.9, 23.663], [2.175, 9.941, 15.089], [1.727, 3.147, 23.287], [9.524, 4.915, 20.04], [8.269, 1.4, 23.659], [0.256, 10.148, 21.902], [9.642, 8.397, 22.189], [4.291, 1.33, 20.027], [6.556, 7.076, 18.489], [0.254, 3.149, 21.9], [5.416, 5.327, 18.282], [9.407, 6.641, 18.122], [1.495, 9.532, 17.746], [2.979, 10.155, 21.704], [1.393, 8.411, 19.987], [1.728, 10.148, 23.29], [1.728, 6.646, 23.283], [6.979, 6.647, 23.291], [4.605, 8.315, 15.803], [2.862, 3.202, 19.427], [4.394, 8.4, 22.186], [2.749, 10.012, 19.542], [3.022, 8.4, 23.656], [8.189, 10.359, 19.538], [0.314, 4.979, 18.024], [1.671, 4.882, 19.646], [6.975, 3.147, 23.288], [3.863, 10.406, 17.736], [8.475, 3.148, 19.533], [5.372, 1.211, 18.31], [0.579, 1.399, 23.716], [2.597, 5.867, 15.378], [3.022, 4.897, 23.654], [9.642, 1.398, 22.188], [0.016, 8.371, 18.478], [5.831, 8.401, 23.716], [5.504, 3.147, 21.898], [4.441, 3.478, 14.005], [9.433, 1.402, 20.091], [6.098, 0.248, 16.507], [5.98, 8.698, 17.293], [2.98, 6.649, 21.7], [9.098, 9.809, 17.837], [5.506, 6.649, 21.901], [4.389, 1.397, 22.188], [0.581, 4.9, 23.713], [3.914, 6.675, 17.965], [8.23, 10.148, 21.705], [6.977, 10.148, 23.288], [9.64, 4.898, 22.188], [8.272, 8.398, 23.661], [8.136, 6.46, 19.612], [0.581, 8.395, 23.714], [2.732, 6.724, 19.614], [9.596, 3.161, 15.581], [9.395, 3.486, 17.803], [10.405, 5.017, 16.008], [1.894, 1.41, 19.188], [7.051, 4.681, 19.346], [8.228, 6.648, 21.705], [0.256, 6.647, 21.894], [5.83, 4.898, 23.713], [6.335, 9.853, 18.981], [4.197, 4.985, 19.987], [4.393, 4.898, 22.184], [5.828, 1.397, 23.714], [2.975, 3.143, 21.701], [3.021, 1.399, 23.664], [3.983, 8.421, 20.04], [8.226, 3.151, 21.704], [9.08, 8.421, 20.039], [5.508, 10.149, 21.895], [7.267, 8.375, 15.87], [0.95, 7.866, 14.692], [10.031, 10.028, 14.274], [7.889, 2.406, 15.087], [10.193, 1.422, 16.192], [0.787, 5.806, 14.129], [1.887, 3.527, 17.522], [1.633, 1.107, 16.928], [6.547, 3.155, 13.286], [1.357, 6.844, 17.913], [5.55, 5.259, 16.268], [4.545, 3.183, 18.026], [6.11, 6.829, 14.603], [3.604, 4.13, 15.972], [2.53, 7.744, 16.264], [3.131, 1.915, 15.434], [8.448, 0.087, 15.566], [7.214, 1.719, 18.901], [1.476, 9.394, 12.482], [4.275, 10.403, 15.277]]}, "structure_after_r2SCAN": {"cell_angstrom": [10.5, 10.5, 29.0], "elements": "O O O Si O O Si Si O O O O O O Si O O Si Si O O O Si O O Si Si Si Si O O O Si Si O O O O O O O O O Si O Si O O O O O O Si Si Si O Si O Si O Si O O Si O Si Si O O O O O O O Hf O O O Hf O O O Hf O O O O Hf Hf Hf O Hf Hf Hf O Hf Hf O Hf O Hf Hf O O O Hf Hf O O O O O Hf O O O Hf O O O Hf Hf O Hf O Hf Hf O O O O O O O O O Hf O O O O O O O O O O O O Dy O Dy Dy O O O Dy Dy Lu O Dy O O Lu", "tags": "00101011101100111000011000001111010101111000110011001100011111110000110021212221121112122211212111211121221221111212221222212111111222112222121211111111111111111111", "positions_angstrom": [[1.993, 1.491, 8.878], [4.124, 2.274, 7.482], [3.11, 7.615, 11.487], [9.264, 4.665, 5.957], [8.928, 8.892, 10.013], [5.684, 2.677, 5.45], [4.663, 9.756, 9.545], [1.242, 3.532, 12.322], [8.08, 0.811, 10.273], [8.797, 4.752, 7.512], [7.587, 6.72, 10.765], [0.563, 5.636, 9.463], [2.145, 7.383, 7.942], [10.11, 0.345, 8.634], [5.231, 4.27, 9.978], [8.843, 7.544, 12.596], [3.794, 3.538, 9.575], [0.971, 0.713, 7.871], [4.201, 2.12, 5.876], [4.209, 0.537, 5.514], [8.827, 8.846, 5.967], [2.272, 2.302, 12.561], [8.722, 10.299, 9.199], [0.707, 1.694, 6.588], [6.186, 9.282, 5.946], [2.077, 8.446, 6.709], [9.853, 7.606, 6.277], [4.667, 9.713, 6.334], [3.592, 2.516, 13.431], [5.422, 7.271, 12.537], [7.524, 5.315, 13.252], [6.435, 4.525, 8.874], [0.854, 7.152, 8.906], [8.313, 6.036, 12.065], [7.365, 2.613, 7.581], [5.983, 3.404, 11.084], [4.688, 10.034, 7.923], [3.114, 9.824, 10.06], [1.979, 4.932, 12.437], [0.976, 8.18, 10.134], [4.699, 1.395, 13.143], [10.065, 7.369, 7.903], [2.804, 2.816, 5.303], [7.881, 3.848, 8.498], [5.54, 0.332, 10.418], [6.909, 0.384, 11.33], [1.689, 9.894, 7.314], [1.978, 3.761, 7.58], [0.64, 3.331, 10.828], [4.721, 5.725, 10.474], [3.549, 8.567, 6.034], [7.71, 10.076, 7.97], [0.957, 9.717, 13.717], [10.22, 4.528, 10.283], [2.926, 2.761, 8.449], [8.186, 3.61, 5.284], [1.425, 3.113, 6.194], [5.168, 8.261, 9.976], [8.112, 8.23, 11.218], [7.113, 9.318, 11.81], [4.659, 7.182, 11.127], [9.687, 5.311, 11.646], [7.214, 1.137, 12.724], [2.205, 8.849, 10.966], [9.304, 6.249, 5.54], [7.235, 2.443, 5.959], [7.643, 9.903, 6.36], [7.726, 0.898, 5.668], [8.899, 3.753, 9.746], [0.1, 3.55, 13.504], [0.268, 4.088, 5.624], [0.856, 7.983, 5.725], [8.298, 5.351, 23.125], [2.177, 10.335, 14.684], [1.753, 3.598, 22.749], [9.558, 5.373, 19.508], [8.295, 1.852, 23.12], [0.282, 10.6, 21.363], [9.668, 8.849, 21.65], [4.318, 1.789, 19.493], [6.551, 7.507, 18.02], [0.28, 3.601, 21.362], [5.442, 5.734, 17.826], [9.416, 7.083, 17.57], [1.56, 9.962, 17.263], [3.005, 10.606, 21.166], [1.421, 8.828, 19.471], [1.754, 10.599, 22.751], [1.754, 7.098, 22.744], [7.005, 7.099, 22.752], [4.676, 8.666, 15.313], [2.886, 3.61, 18.89], [4.42, 8.851, 21.647], [2.783, 10.422, 19.004], [3.048, 8.851, 23.117], [8.261, 10.821, 18.995], [0.351, 5.417, 17.495], [1.703, 5.301, 19.124], [7.001, 3.599, 22.749], [3.996, 10.691, 17.269], [8.492, 3.596, 19.026], [5.419, 1.656, 17.784], [0.605, 1.85, 23.177], [2.572, 6.251, 14.9], [3.048, 5.349, 23.115], [9.668, 1.849, 21.65], [0.039, 8.809, 17.938], [5.857, 8.853, 23.177], [5.53, 3.598, 21.359], [4.39, 3.917, 13.559], [9.477, 1.869, 19.565], [6.088, 0.706, 16.002], [5.934, 9.145, 16.896], [3.007, 7.101, 21.161], [9.176, 10.252, 17.346], [5.532, 7.101, 21.363], [4.415, 1.849, 21.649], [0.607, 5.352, 23.175], [3.926, 7.062, 17.446], [8.256, 10.6, 21.166], [7.003, 10.6, 22.749], [9.666, 5.35, 21.65], [8.298, 8.849, 23.123], [8.176, 6.916, 19.074], [0.607, 8.847, 23.176], [2.739, 7.145, 19.096], [9.517, 3.543, 15.205], [9.443, 3.912, 17.321], [10.374, 5.43, 15.497], [1.937, 1.823, 18.639], [7.093, 5.128, 18.837], [8.255, 7.1, 21.167], [0.282, 7.099, 21.355], [5.856, 5.349, 23.174], [6.397, 10.331, 18.503], [4.223, 5.42, 19.491], [4.419, 5.349, 21.645], [5.854, 1.849, 23.176], [3.001, 3.595, 21.162], [3.047, 1.851, 23.125], [4.03, 8.838, 19.5], [8.252, 3.603, 21.165], [9.129, 8.858, 19.513], [5.534, 10.6, 21.356], [7.298, 8.845, 15.523], [0.902, 8.227, 14.379], [10.029, 10.39, 13.792], [7.789, 2.774, 14.833], [10.114, 1.784, 15.726], [0.78, 6.173, 13.655], [1.893, 3.945, 17.0], [1.57, 1.508, 16.401], [6.454, 3.176, 13.085], [1.38, 7.261, 17.412], [5.614, 5.619, 15.831], [4.567, 3.63, 17.534], [6.361, 7.127, 14.358], [3.622, 4.564, 15.517], [2.597, 8.108, 15.784], [3.217, 2.289, 15.062], [8.313, 0.51, 14.895], [7.248, 2.183, 18.362], [1.545, 9.636, 12.201], [4.308, 10.749, 14.831]]}, "notes_on_the_results": {"known_limit": "Where our DFT code holds a lanthanide's 4f shell in the core, it uses pslibrary's PAW files with an added f projector. That projector was set by agreement with VASP, so a repeat in VASP isn't wholly independent. "}, "run_times": ["melt and quench of 2 cells with the learned potential PET-MAD, 64 runs (164 atoms): 1,991 to 6,834 s each on 4 vCPUs (AMD EPYC, Intel Xeon).", "r²SCAN relaxation in our DFT code, 128 runs (164 atoms): 151 to 884 s each on 16 vCPUs (AMD EPYC, Intel Xeon).", "HSE06 single point in our DFT code, 4 runs (164 atoms): 485 to 964 s each on 16 vCPUs (AMD EPYC, Intel Xeon)."]}